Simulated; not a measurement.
{"formula": "Hf4FeIr3", "space_group": "I4/mmm", "property": "vacancy", "of": {"defect": "Hf vacancy", "ends_as": "Ir on Hf's site beside a vacancy of Ir", "charge": 0}, "method": {"name": "r²SCAN supercell, relaxed in a fixed cell", "program": "dft", "known_error": "In 25 pure metals the vacancy's energy was 0.3 eV from the measured one on average and up to 1.1 eV off; no alloy or metallic compound was checked, and of magnetic compounds only two oxides, whose O vacancies were 0.3 and 0.9 eV too high."}, "notes": ["It is in a ferromagnetic supercell of 48 atoms that repeats every 9.7 Å.", "In the compound the chemical potential of Hf is at most its element's, and wherever it is lower, the vacancy costs less by as much.", "The values leave out spin–orbit coupling.", "The remaining notes are on the crystal's structure and ground state.", "r²SCAN puts the magnetic metals Cr, Fe and Co too low in energy beside many of their compounds, so one that has been made can seem unstable, most of all where that element is among its competing phases.", "r²SCAN can give a metal moments that are too large, or that the real one lacks, and can choose the wrong order."], "caution": "The crystal's structure or ground state is in some doubt; see the notes after the results.", "structure": {"cell": {"a": 4.623, "c": 12.8}, "sites": [["Hf", "8g", 0, 0.5, 0.1237], ["Fe", "2a", 0, 0, 0], ["Ir", "2b", 0, 0, 0.5], ["Ir", "4e", 0, 0, 0.247]], "relaxed_in": "r²SCAN", "starting_structure": "a calculated one from the Alexandria database"}, "values": {"formation_energy_with_its_atom_put_in_its_element_eV": 2.37, "the_same_with_no_atom_moved_eV": 3.32, "element_as": "hcp Hf (space group P6_3/mmc)", "change_of_net_moment_muB": -1.9}, "ground_state": {"method": "r²SCAN", "program": "dft", "energy_above_hull_meV_per_atom": 46, "magnetic_order": "ferromagnetic", "kind_of_order_is_decided_in_this_method": false}, "notes_on_the_results": {"notes": ["Relaxing moves the nearest atoms: 6 Ir by between 2.65 Å inwards and 0.31 Å outwards; 2 Fe by 0.09 Å outwards on average; 6 Hf by 0.22 to 0.44 Å inwards. One Ir atom moves into the empty site and leaves its own, so the defect is an antisite beside a vacancy of Ir. The distances that shorten by 0.4 Å or more, to under 3.6 Å, are 1 Hf–Ir from 5.28 to 2.90 Å, 2 Hf–Ir from 5.40 to 2.94 Å, 1 Fe–Ir from 5.60 to 2.78 Å and 3 Ir–Ir from 4.57 to 2.94 Å.", "One Hf lies 6.4 Å away, about as far as the supercell reaches, yet its bond to one Hf, which is 5.6 Å from the defect, goes from 3.23 to 3.35 Å. So the distortion may be that of the defect and its copies together, and a lone one's may differ. A learned potential (PET-OMat) gave DFT its first guess. It also pushed the atoms around this vacancy to look for other minima, and the lowest that it reached in that way led DFT to the form that counts. Such a search can miss a still lower one. Also relaxed: the same site from its first guess, 0.29 eV higher (its largest move is Hf's 0.21 Å). That comparison is only on the relaxation's coarser k-points.", "The remaining notes are on the crystal's structure and ground state.", "The magnetic order is undecided, since the lowest states are too close to rank with confidence."]}, "run_times": {"this_property": ["The learned potential PET-OMat, relaxations of a supercell with a vacancy (47 atoms, 1 defect position): 30 s on 16 vCPUs (AMD EPYC).", "r²SCAN relaxation in a fixed cell, 3 runs (3×3×3 k-mesh, spin-polarised): from 2.8 min (47 atoms, 4 steps) to 5.0 min (47 atoms, 7 steps) on 16 vCPUs (AMD EPYC), summing to 11 min.", "r²SCAN single point, 2 runs (spin-polarised): 88 s (8 atoms, 1,080 k-points) and 4.2 min (47 atoms, 3×3×3 k-mesh) on 16 vCPUs.", "r²SCAN single point (8 atoms, 162 k-points, spin-polarised): 29 s on 4 vCPUs (AMD EPYC).", "r²SCAN single point (47 atoms, 180 k-points, spin-polarised): 16 min on 32 vCPUs (Intel Xeon).", "Together these used 13 vCPU-hours.", "Its runs, timed or not, include those on the perfect crystal, but not any shared ones behind its element's energy."]}}